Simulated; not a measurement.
{"material": "Mo(110) on LaOCl(001) (matlockite structure)", "family": "metal films on oxides and halides", "design": {"metal": "Mo(110)", "substrate": "LaOCl(001)"}, "interface": "Mo(110) on LaOCl(001) (matlockite structure)", "metal_structure": "bcc", "model": "A clean film on a clean face, at 0 K. It is strained to a common cell with at least six of its atoms to a layer, and never to a smaller one or a multiple of that, even where the two lattices match, so it usually meets the face at many different sites. The work of adhesion is the work to part them, or twice the metal's surface energy if that is less. The contact angle follows from it by the Young–Dupré equation.", "method": "r²SCAN+rVV10 with PAW at 450 eV, in the DFT code. The learned potential PET-MAD searched for the face's reconstruction and the film's placing, and DFT relaxed the lowest that it found, with the ceramic's lower half held and the film's outer layers rigid. There is no dipole correction. Each material's crystal and surface energy, and an insulator's band edges, were calculated once beforehand, and aren't among this design's timed runs.", "check_against_measurements": {"summary": "The work of adhesion was compared with published wetting, mostly read at second hand (Harding 1970, Ogino 1973, Li 1992, Gladkikh 2015, and others). Nearly all is of liquid drops, whose works were divided by 0.78, the median ratio of the liquids' measured tensions to the calculated surface energies. On 46 pairs, changes were 0.73 J/m² off, against 0.84 for predicting none, but changes of substrate alone were no better than predicting none, and Fe, Co and Ni on silica came out about 1 J/m² too low. So the least change is supported only for a change of metal. A single contact angle, fitted to all pairs, does better, at 0.60. Pairs that reacted in the laboratory were left out, though some are allowed here, such as Ti on MgO. The angle was not scored, and the height and the barrier are unchecked. Three pairs that were found later, on Y₂O₃ and BaTiO₃, were missed by 0.4 to 0.6 J/m², and leave those figures nearly as they are. Only 16 of the listed crystals were compared, so the rest are unchecked, as are films of Sb, Bi and compounds.", "properties": {"work of adhesion": {"bar": "missed, with an error in a change of 0.73 J/m² where at most 0.45 was allowed, and 73% of signs right where 80% were needed", "least_change_taken_as_resolved": "0.8 J/m²"}}, "failed": {"a work of adhesion's change between two substrates": "an error in a change of 0.68 J/m², against a bar of 0.45 and 0.60 for predicting no change"}}, "work_of_adhesion_J_per_m2": 0.74, "work_to_part_J_per_m2": 0.74, "work_to_part_before_sides_relax_J_per_m2": 0.86, "work_to_part_by_PET_MAD_J_per_m2": 0.34, "given_back_as_sides_relax_J_per_m2": {"film": 0.05, "ceramic": 0.08}, "contact_angle_degrees": 141, "metal_surface_energy_J_per_m2": 3.37, "ceramic_surface_energy_mean_of_both_faces_J_per_m2": 0.38, "first_layer_above_highest_ceramic_atom_angstrom": 2.15, "first_layer_to_nearest_ceramic_atom": {"Mo–Cl": {"least_angstrom": 2.52, "mean_angstrom": 2.79, "film_atoms": 12, "film_atoms_near_the_least": 9, "near_means_within_angstrom": 0.35}, "Mo–La": {"least_angstrom": 3.75, "mean_angstrom": 4.02, "film_atoms": 12, "film_atoms_near_the_least": 8, "near_means_within_angstrom": 0.35}, "Mo–O": {"least_angstrom": 4.84, "mean_angstrom": 5.0, "film_atoms": 12, "film_atoms_near_the_least": 11, "near_means_within_angstrom": 0.35}}, "in_the_top_angstrom_of_a_cell_of_the_bare_face": "1 Cl", "area_angstrom2": 84.1, "film_principal_strains": [0.0315, -0.0275], "angle_as_laid_between_film_shortest_in_plane_bond_and_face_shortest_repeat_degrees": 7.1, "k_mesh": [3, 3, 1], "electron_barrier_with_HSE06_edges_eV": 1.46, "ceramic_HSE06_gap_on_its_mesh_eV": 5.64, "barrier_range_over_the_middle_atoms_eV": 0.14, "barrier_definition": "The bulk's HSE06 conduction edge, lined up on the electrostatic potential at the slab's middle atoms, less the slab's r²SCAN+rVV10 Fermi level. The range is the span of those atoms' line-ups. That span is between single sites of a thin, relaxed slab, and isn't the mean's error. In 173 test designs the innermost atoms alone moved the mean by at most about 0.25 eV.", "bulk_HSE06_and_r2SCAN_edges_seconds_on_16_CPUs": 13, "crystals": ["LaOCl is indexed in P4/nmm, with a = 4.102 Å, c = 6.897 Å, as DFT relaxed it. It started from the Crystallography Open Database's entry 2101549, which PET-MAD relaxed first."], "structure_relaxed_by_PET_MAD": {"cell_angstrom": [[4.102, 8.203, 0.0], [-8.203, 4.102, 0.0], [0.0, 0.0, 31.98]], "elements": ["Cl", "Cl", "Cl", "Cl", "Cl", "La", "La", "La", "La", "La", "O", "O", "O", "O", "O", "O", "O", "O", "O", "O", "La", "La", "La", "La", "La", "Cl", "Cl", "Cl", "Cl", "Cl", "Cl", "Cl", "Cl", "Cl", "Cl", "La", "La", "La", "La", "La", "O", "O", "O", "O", "O", "O", "O", "O", "O", "O", "La", "La", "La", "La", "La", "Cl", "Cl", "Cl", "Cl", "Cl", "Mo", "Mo", "Mo", "Mo", "Mo", "Mo", "Mo", "Mo", "Mo", "Mo", "Mo", "Mo", "Mo", "Mo", "Mo", "Mo", "Mo", "Mo", "Mo", "Mo", "Mo", "Mo", "Mo", "Mo", "Mo", "Mo", "Mo", "Mo", "Mo", "Mo", "Mo", "Mo", "Mo", "Mo", "Mo", "Mo", "Mo", "Mo", "Mo", "Mo", "Mo", "Mo", "Mo", "Mo", "Mo", "Mo", "Mo", "Mo"], "positions_angstrom": [[-2.052, 4.1, 5.5], [-2.052, 8.202, 5.5], [-6.153, 4.1, 5.5], [2.05, 4.1, 5.5], [2.05, 8.202, 5.5], [-4.103, 6.151, 6.896], [-4.103, 10.253, 6.896], [-0.002, 2.05, 6.896], [-0.002, 6.151, 6.896], [-0.002, 10.253, 6.896], [-4.103, 4.1, 8.108], [-4.103, 8.202, 8.108], [4.1, 8.202, 8.108], [-0.002, 4.1, 8.108], [-0.002, 8.202, 8.108], [-2.052, 6.151, 8.108], [-2.052, 10.253, 8.108], [-6.154, 6.151, 8.108], [2.049, 6.151, 8.108], [-2.052, 2.05, 8.108], [-2.052, 4.1, 9.319], [-2.052, 8.202, 9.319], [-6.154, 4.1, 9.319], [2.049, 4.1, 9.319], [2.049, 8.202, 9.319], [-4.102, 6.152, 10.651], [-4.102, 10.254, 10.651], [0.0, 2.051, 10.651], [0.0, 6.152, 10.651], [-4.102, 2.051, 10.651], [-2.03, 4.124, 12.513], [-2.064, 8.198, 12.512], [-6.152, 4.131, 12.516], [2.057, 4.111, 12.537], [2.056, 8.186, 12.516], [-4.091, 6.193, 13.817], [-4.09, 10.266, 13.82], [0.007, 2.071, 13.82], [0.005, 6.133, 13.824], [0.009, 10.258, 13.784], [-4.088, 4.139, 15.005], [-4.086, 8.228, 15.137], [4.112, 8.231, 15.06], [0.013, 4.1, 15.149], [-0.001, 8.181, 15.017], [-2.043, 6.168, 15.078], [-2.043, 10.26, 15.016], [-6.15, 6.195, 15.108], [2.073, 6.135, 15.104], [-2.038, 2.062, 15.016], [-2.071, 4.107, 16.246], [-2.023, 8.23, 16.257], [-6.11, 4.128, 16.215], [2.077, 4.117, 16.331], [2.028, 8.197, 16.222], [-4.123, 6.066, 17.647], [-3.81, 10.534, 17.692], [-0.505, 1.94, 17.871], [0.019, 6.175, 17.679], [0.02, 10.256, 17.348], [-5.432, 12.852, 19.892], [-3.295, 17.012, 19.818], [-5.703, 15.626, 19.884], [-8.14, 14.246, 19.799], [-3.596, 19.771, 19.833], [-6.044, 18.278, 19.9], [-8.518, 16.927, 19.818], [-10.845, 15.662, 19.861], [-6.382, 21.051, 19.963], [-8.784, 19.699, 19.797], [-2.982, 14.313, 19.844], [-0.928, 18.248, 19.822], [-4.012, 12.182, 21.98], [-1.962, 16.293, 22.01], [-4.339, 14.94, 21.991], [-6.74, 13.56, 22.0], [-2.31, 19.021, 21.995], [-4.693, 17.678, 21.982], [-7.106, 16.264, 21.995], [-9.479, 14.941, 22.004], [-5.033, 20.414, 21.989], [-7.445, 18.986, 21.99], [-9.812, 17.668, 21.991], [-7.787, 21.747, 21.992], [-5.382, 12.87, 24.257], [-3.331, 16.972, 24.257], [-5.723, 15.605, 24.257], [-8.116, 14.238, 24.257], [-3.672, 19.706, 24.257], [-6.065, 18.339, 24.257], [-8.458, 16.972, 24.257], [-10.85, 15.605, 24.257], [-6.407, 21.073, 24.257], [-8.799, 19.706, 24.257], [-2.989, 14.238, 24.257], [-0.938, 18.339, 24.257], [-4.014, 12.187, 26.48], [-1.964, 16.288, 26.48], [-4.356, 14.921, 26.48], [-6.749, 13.554, 26.48], [-2.305, 19.022, 26.48], [-4.698, 17.655, 26.48], [-7.09, 16.288, 26.48], [-9.483, 14.921, 26.48], [-5.04, 20.39, 26.48], [-7.432, 19.022, 26.48], [-9.825, 17.655, 26.48], [-7.774, 21.757, 26.48]]}, "structure_relaxed_by_DFT": {"cell_angstrom": [[4.102, 8.203, 0.0], [-8.203, 4.102, 0.0], [0.0, 0.0, 31.98]], "elements": ["Cl", "Cl", "Cl", "Cl", "Cl", "La", "La", "La", "La", "La", "O", "O", "O", "O", "O", "O", "O", "O", "O", "O", "La", "La", "La", "La", "La", "Cl", "Cl", "Cl", "Cl", "Cl", "Cl", "Cl", "Cl", "Cl", "Cl", "La", "La", "La", "La", "La", "O", "O", "O", "O", "O", "O", "O", "O", "O", "O", "La", "La", "La", "La", "La", "Cl", "Cl", "Cl", "Cl", "Cl", "Mo", "Mo", "Mo", "Mo", "Mo", "Mo", "Mo", "Mo", "Mo", "Mo", "Mo", "Mo", "Mo", "Mo", "Mo", "Mo", "Mo", "Mo", "Mo", "Mo", "Mo", "Mo", "Mo", "Mo", "Mo", "Mo", "Mo", "Mo", "Mo", "Mo", "Mo", "Mo", "Mo", "Mo", "Mo", "Mo", "Mo", "Mo", "Mo", "Mo", "Mo", "Mo", "Mo", "Mo", "Mo", "Mo", "Mo", "Mo"], "positions_angstrom": [[-2.052, 4.1, 5.5], [-2.052, 8.202, 5.5], [-6.153, 4.1, 5.5], [2.05, 4.1, 5.5], [2.05, 8.202, 5.5], [-4.103, 6.151, 6.896], [-4.103, 10.253, 6.896], [-0.002, 2.05, 6.896], [-0.002, 6.151, 6.896], [-0.002, 10.253, 6.896], [-4.103, 4.1, 8.108], [-4.103, 8.202, 8.108], [4.1, 8.202, 8.108], [-0.002, 4.1, 8.108], [-0.002, 8.202, 8.108], [-2.052, 6.151, 8.108], [-2.052, 10.253, 8.108], [-6.154, 6.151, 8.108], [2.049, 6.151, 8.108], [-2.052, 2.05, 8.108], [-2.052, 4.1, 9.319], [-2.052, 8.202, 9.319], [-6.154, 4.1, 9.319], [2.049, 4.1, 9.319], [2.049, 8.202, 9.319], [-4.102, 6.152, 10.651], [-4.102, 10.254, 10.651], [0.0, 2.051, 10.651], [0.0, 6.152, 10.651], [-4.102, 2.051, 10.651], [-2.047, 4.126, 12.469], [-2.074, 8.196, 12.468], [-6.159, 4.122, 12.465], [2.045, 4.108, 12.483], [2.035, 8.191, 12.465], [-4.113, 6.186, 13.799], [-4.111, 10.263, 13.792], [-0.018, 2.07, 13.784], [-0.019, 6.143, 13.803], [-0.016, 10.26, 13.772], [-4.117, 4.141, 14.962], [-4.111, 8.214, 15.08], [4.087, 8.228, 14.973], [-0.016, 4.106, 15.086], [-0.027, 8.183, 14.976], [-2.068, 6.168, 15.033], [-2.072, 10.259, 14.975], [-6.189, 6.192, 15.044], [2.048, 6.135, 15.031], [-2.06, 2.068, 14.96], [-2.09, 4.108, 16.22], [-2.052, 8.224, 16.25], [-6.154, 4.129, 16.188], [2.048, 4.116, 16.27], [2.016, 8.198, 16.19], [-4.187, 6.058, 17.558], [-3.957, 10.508, 17.544], [-0.358, 1.887, 17.718], [0.008, 6.175, 17.586], [0.014, 10.274, 17.271], [-5.398, 12.838, 19.868], [-3.291, 17.023, 19.867], [-5.684, 15.621, 19.918], [-8.147, 14.209, 19.784], [-3.598, 19.768, 19.81], [-6.018, 18.317, 19.926], [-8.492, 16.946, 19.822], [-10.843, 15.626, 19.871], [-6.387, 21.034, 19.96], [-8.727, 19.708, 19.822], [-3.001, 14.284, 19.888], [-0.897, 18.286, 19.849], [-3.993, 12.185, 22.01], [-1.943, 16.296, 22.005], [-4.322, 14.934, 22.023], [-6.731, 13.541, 21.996], [-2.296, 19.039, 21.993], [-4.69, 17.654, 22.022], [-7.08, 16.266, 21.995], [-9.461, 14.936, 22.001], [-5.016, 20.411, 22.016], [-7.418, 19.009, 22.007], [-9.799, 17.648, 21.985], [-7.778, 21.744, 22.028], [-5.366, 12.871, 24.226], [-3.315, 16.973, 24.226], [-5.708, 15.606, 24.226], [-8.1, 14.239, 24.226], [-3.657, 19.707, 24.226], [-6.05, 18.34, 24.226], [-8.442, 16.973, 24.226], [-10.835, 15.606, 24.226], [-6.391, 21.074, 24.226], [-8.784, 19.707, 24.226], [-2.973, 14.239, 24.226], [-0.923, 18.34, 24.226], [-3.999, 12.188, 26.449], [-1.948, 16.289, 26.449], [-4.34, 14.922, 26.449], [-6.733, 13.555, 26.449], [-2.29, 19.024, 26.449], [-4.682, 17.656, 26.449], [-7.075, 16.289, 26.449], [-9.467, 14.922, 26.449], [-5.024, 20.391, 26.449], [-7.417, 19.024, 26.449], [-9.809, 17.656, 26.449], [-7.758, 21.758, 26.449]]}, "run_times": ["search of a film's placings with PET-MAD (108 atoms): 88 s on 16 vCPUs (AMD EPYC).", "r²SCAN+rVV10 relaxation of a slab, 5 runs (48 to 108 atoms): 39 to 599 s each on 16 vCPUs (AMD EPYC, Intel Xeon).", "r²SCAN+rVV10 levels of a slab (108 atoms): 85 s on 16 vCPUs (AMD EPYC)."]}